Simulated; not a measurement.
{"formula": "WNiRhIr", "space_group": "I-4m2", "property": "Bader charges", "method": {"name": "r²SCAN, with Bader's analysis of the density", "program": "our DFT code", "known_error": "In our tests on over 100 crystals, our DFT code's and VASP's mean charges of an element differed by 0.01 e in the median, and by about 0.3 e at most, in perchlorates, where our DFT code's match a calculation with all the electrons."}, "notes": ["A Bader charge is not an oxidation state: in a salt it's usually smaller, and in an alloy it also counts how the atoms share the space.", "Our own script averages the atoms' charges, and gives any maximum of the density on a bond between two like atoms of a non-metal or metalloid to those atoms.", "Electrons between the atoms, as in an electride, count as an atom's unless the density has a maximum there.", "The values leave out spin–orbit coupling."], "values": {"mean_charges_e": {"W": 1.16, "Ni": 0.02, "Rh": -0.4, "Ir": -0.78}, "mean_basin_volumes_Å3": {"W": 12.8, "Ni": 10.5, "Rh": 14.3, "Ir": 16.6}}, "structure": {"cell": {"a": 3.84, "c": 7.348}, "sites": [["W", "2a", 0, 0, 0], ["Ni", "2b", 0, 0, 0.5], ["Rh", "2c", 0, 0.5, 0.25], ["Ir", "2d", 0, 0.5, 0.75]], "relaxed_in": "r²SCAN", "starting_structure": "a calculated one from the Alexandria database"}, "ground_state": {"method": "r²SCAN", "program": "our DFT code", "energy_above_hull_meV_per_atom": 41, "magnetic_order": "none"}, "run_times": {"this_property": ["Our DFT code, r²SCAN single point with Bader charges (4 atoms, 3,888 k-points): 30 s on 4 vCPUs (AMD EPYC)."]}}